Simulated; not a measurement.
{"formula": "TeSe3O", "space_group": "P1", "property": "point defect", "of": {"defect": "O vacancy", "site": ["O", "1a", 0.3326, 0.8015, 0.0154]}, "method": {"name": "r²SCAN+rVV10 supercell at one k-point, searched from several starting structures in PBEsol, corrected for its size, and set against HSE06's band edges", "program": "VASP 6.6.1, with our DFT code for the band edges and the permittivity, and pydefect 0.10.1 for the correction", "known_error": "Seven anion vacancies' levels were 0.6 eV from measured ones on average; formation energies were 0.5 eV off for Schottky and Frenkel pairs, nearly all in halides, and a like calculation of neutral oxygen vacancies was 0.8 eV off."}, "notes": ["Charges from +2 to −2 were calculated, in a supercell of 50 atoms whose images lie 11.1 Å apart. There, at one mean-value k-point, away from Γ, VASP relaxed 15 defect structures with PBEsol, and then, with r²SCAN+rVV10, the best at each charge that the defect held. A relaxation stops, often at its first step in the second functional, once it is predicted to gain under 4 meV more in the first or 8 meV in the second, and that gain is counted. One that runs out of steps may have up to 50 meV left. The size correction (after Kumagai and Oba) uses a static permittivity of 11 to 33 by axis. Of two sites it is on the one that is lowest at a charge of 0, by 0.02 eV in PBEsol. Its other charges were started only there, and on another site its levels may differ.", "The remaining notes are on the crystal's structure and ground state.", "The gap in r²SCAN+rVV10 is typically 20 to 30% too narrow, by our tests.", "With spin–orbit coupling a gap in r²SCAN+rVV10 is usually too narrow, so it needn't be nearer the real one than the gap without."], "caution": "Some of these results are doubtful; see the notes after them.", "structure": {"cell": {"a": 4.292, "b": 6.213, "c": 9.954, "alpha": 101.27, "beta": 98.02, "gamma": 95.71}, "sites": [["Te", "1a", 0, 0, 0], ["Te", "1a", 0.3267, 0.5529, 0.8576], ["Se", "1a", 0.1193, 0.5622, 0.3597], ["Se", "1a", 0.2708, 0.9002, 0.7171], ["Se", "1a", 0.2645, 0.2219, 0.4055], ["Se", "1a", 0.4219, 0.3339, 0.0748], ["Se", "1a", 0.8498, 0.7148, 0.5411], ["Se", "1a", 0.8767, 0.9728, 0.251], ["O", "1a", 0.3326, 0.8015, 0.0154], ["O", "1a", 0.7718, 0.6078, 0.887]], "relaxed_in": "r²SCAN+rVV10", "starting_structure": "a calculated one from the Alexandria database"}, "values": {"stable_charges": null, "transition_levels": null, "formation_energy_with_fermi_level_at_valence_band_top_eV": null, "formation_energy_with_fermi_level_in_mid_gap_eV": null}, "ground_state": {"method": "r²SCAN+rVV10", "program": "our DFT code", "energy_above_hull_meV_per_atom": 111, "magnetic_order": "none"}, "notes_on_the_results": {"notes": ["The band edges are HSE06's, by our DFT code, 1.8 eV apart. Aligned by the mean electrostatic potential, HSE06's valence-band top lies 0.25 eV below r²SCAN+rVV10's, and its conduction-band bottom 0.23 eV above r²SCAN+rVV10's, whose gap is 1.36 eV with the supercell's settings. These values leave out spin–orbit coupling, which narrows the ground state's gap by 0.12 eV. Unless it is said below, a deep level stays put while those edges move, so its depth changes by that edge's shift.", "The defect's levels aren't settled, since at a charge of +2 the whole cell rearranged. Started from the same rearrangement, the perfect supercell gains nothing that matters in PBEsol, so the rearrangement is the defect's own, and reaches too far for this cell.", "The study goes on without counting those runs of the defect, so none of the numbers below is settled. That leaves no calculated state at a charge of +2, though one there may be stable. It may lie far lower, so any formation energy below may be far too high, and any charge beyond those that were calculated is a guess. As the Fermi level rises through the gap, the defect's charge goes from 0 to −1, then −2. (0/−1) lies 0.90 eV above the valence-band top and 0.94 eV below the conduction-band bottom. (−1/−2) lies 1.34 eV above the valence-band top and 0.50 eV below the conduction-band bottom.", "At a charge of 0, its 2 nearest Te (at first 1.98 Å away) move about 0.2 Å inwards. At a charge of −1, with one unpaired electron and 66% of the atoms' spin on two Te, its 2 nearest Te (at first 1.98 Å away) move by up to 0.1 Å outwards and 0.3 Å inwards. At a charge of −2, its 2 nearest Te (at first 1.98 Å away) move about 0.05 Å inwards.", "Formation energy, not settled: 0.51 eV with the Fermi level in mid-gap (0.53 eV at the valence-band top and −0.90 eV at the conduction-band bottom), under the conditions of growth that favour the defect most, with a chemical potential, counted from the element at 0 K, of −1.66 eV for O, in equilibrium with elemental Se, solid TeO₂ from the Materials Project and solid TeSe₂ from the Materials Project. Where the energy is below zero, the defect would form until it had moved the Fermi level. These energies put the crystal 111 meV per atom above its competing phases of other formulas, so it is taken as level with them, which narrows the chemical potentials' range or fixes them.", "At a charge of 0 the defect can capture an electron from the conduction-band bottom, which frees 0.94 eV. Its luminescence isn't settled, since its levels aren't, so these numbers are only for information. The atoms then move, by 8.4 amu^½ Å in mass-weighted distance, and give 0.50 eV to phonons, so the emission peaks at 0.44 eV. Of that relaxation, 0.09 eV is the correction for the cell's size, mostly for the ions' polarisation beyond it. The motion and its forces are only those within the cell. By the forces that set off that motion, the phonons' mean energy is 24 meV, and so the Huang–Rhys factor is 20. That makes the band 0.26 eV wide at half its height in the cold, and 0.39 eV at 300 K. The two states' parabolas cross 0.10 eV up, which is the classical barrier to capture without light. Any error in HSE06's gap passes into these energies.", "At a charge of +2 at least one starting structure didn't settle, or rearranged the whole cell, and is left out.", "These further numbers aren't settled. A state at a charge of +2 isn't counted, since the whole cell rearranged. If it is counted, then by r²SCAN+rVV10's own states, at +2, 0, −1 and −2, (+2/0) lies 0.23 eV above the valence-band top."]}, "run_times": {"this_property": ["Our DFT code, r²SCAN single point, 2 runs (10 atoms): 13 s (40 k-points) and 36 s (162 k-points) on 4 vCPUs (Intel Xeon 6975P-C).", "Our DFT code, r²SCAN single point with band energies, 2 runs (10 atoms, 40 k-points): 20 s (bands at 97 k-points) and 48 s (bands at 155 k-points) on 4 vCPUs.", "Our DFT code, r²SCAN single point with band energies (10 atoms, 40 k-points, bands at 45 k-points): 3 s on one H100 GPU.", "Our DFT code, r²SCAN single point with band energies (10 atoms, 84 k-points, bands at 4 k-points): 9 s on 16 vCPUs (AMD EPYC).", "Our DFT code, HSE06 single point with band energies (10 atoms, 84 k-points, bands at 9 k-points): 4.6 min on 32 vCPUs (AMD EPYC).", "Our DFT code, r²SCAN DFPT Γ-point phonons, permittivity and Born charges with their ground state (10 atoms, 80 k-points, further k-points of its own for the field's response): 97 s on 16 vCPUs (AMD EPYC).", "pydefect, finite-size charge corrections, 16 runs: 2 to 4 s each on 4 vCPUs, summing to 38 s.", "Its runs, timed or not, include those on the perfect crystal, and any on an element, but not those behind its hull of competing phases."]}}